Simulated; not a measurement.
{"formula": "KHgScBr6", "space_group": "P-31c", "property": "Bader charges", "method": {"name": "r²SCAN+rVV10, with Bader's analysis of the density", "program": "our DFT code", "known_error": "In our tests on over 100 crystals, our DFT code's and VASP's mean charges of an element differed by 0.01 e in the median, and by about 0.3 e at most, in perchlorates, where our DFT code's match a calculation with all the electrons."}, "notes": ["A Bader charge is not an oxidation state: in a salt it's usually smaller, and in an alloy it also counts how the atoms share the space.", "Our own script averages the atoms' charges, and gives any maximum of the density on a bond between two like atoms of a non-metal or metalloid to those atoms.", "The values leave out spin–orbit coupling.", "The remaining notes are on the crystal's structure and ground state.", "The gap of a halide in r²SCAN+rVV10 is typically 25 to 35% too narrow, by our tests."], "values": {"mean_charges_e": {"K": 0.86, "Hg": 0.8, "Sc": 1.94, "Br": -0.6}, "mean_basin_volumes_Å3": {"K": 22.0, "Hg": 21.1, "Sc": 10.4, "Br": 39.8}}, "structure": {"cell": {"a": 7.079, "c": 13.723}, "sites": [["K", "2b", 0, 0, 0], ["Hg", "2c", "1/3", "2/3", 0.25], ["Sc", "2d", "2/3", "1/3", 0.25], ["Br", "12i", 0.0168, 0.3796, 0.6356]], "relaxed_in": "r²SCAN+rVV10", "starting_structure": "a calculated one from the Alexandria database"}, "ground_state": {"method": "r²SCAN+rVV10", "program": "our DFT code", "energy_above_hull_meV_per_atom": 37, "magnetic_order": "none"}, "run_times": {"this_property": ["Our DFT code, r²SCAN+rVV10 single point with Bader charges (18 atoms, 75 k-points): 19 s on 16 vCPUs (Intel Xeon)."]}}